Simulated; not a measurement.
{"formula": "SrMg2V2O8", "space_group": "I4_1cd", "property": "Bader charges", "method": {"name": "r²SCAN, with Bader's analysis of the density", "program": "our DFT code", "known_error": "In our tests on over 100 crystals, our DFT code's and VASP's mean charges of an element differed by 0.01 e in the median, and by about 0.3 e at most, in perchlorates, where our DFT code's match a calculation with all the electrons."}, "notes": ["Sites are numbered by element in the order of the structure's list, and are given only where an element's atoms differ by 0.05 e or more.", "A Bader charge is not an oxidation state: in a salt it's usually smaller, and in an alloy it also counts how the atoms share the space.", "Our own script averages the atoms' charges, and gives any maximum of the density on a bond between two like atoms of a non-metal or metalloid to those atoms.", "The remaining notes are on the crystal's structure and ground state.", "In our tests on thirteen oxides of pentavalent V, the gap in r²SCAN was from 13% narrower than the measured one to 30% wider, and more often wider."], "values": {"mean_charges_e": {"Sr": 1.69, "Mg": 1.77, "V": 2.26, "O": -1.22}, "charges_of_unlike_sites_e": {"O1": -1.14, "O2": -1.19, "O3": -1.27, "O4": -1.27}, "mean_basin_volumes_Å3": {"Sr": 17.3, "Mg": 4.6, "V": 7.3, "O": 14.6}}, "structure": {"cell": {"a": 12.23, "c": 8.446}, "sites": [["Sr", "8a", 0, 0, 0], ["Mg", "16b", 0.1662, 0.1688, 0.2825], ["V", "16b", 0.0807, 0.2604, 0.9129], ["O", "16b", 0.001, 0.1723, 0.3165], ["O", "16b", 0.0024, 0.3538, 0.5032], ["O", "16b", 0.157, 0.1821, 0.043], ["O", "16b", 0.16, 0.3305, 0.7763]], "relaxed_in": "r²SCAN", "starting_structure": "a calculated one from the Materials Cloud three-dimensional crystals database, as copied in the data set Massive Atomic Diversity"}, "ground_state": {"method": "r²SCAN", "program": "our DFT code", "energy_above_hull_meV_per_atom": 0, "magnetic_order": "none"}, "run_times": {"this_property": ["Our DFT code, r²SCAN single point with Bader charges (52 atoms, 81 k-points): 38 s on 16 vCPUs (AMD EPYC)."]}}